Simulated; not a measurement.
{"formula": "K3TlAs2", "space_group": "Ibam", "property": "electric field gradients and quadrupole couplings", "method": {"name": "r²SCAN+rVV10", "program": "dft", "known_error": "In our tests on 74 crystals, 83 quadrupole couplings of various elements lay typically 10% from the measured ones, and within 25% four times in five, though small ones can be far off."}, "notes": ["The gradients are for atoms at rest. Vzz is the tensor's principal value of largest size. A coupling is the size of eQVzz/h, for the isotope's tabulated quadrupole moment Q (Stone, IAEA, INDC(NDS)-0833, 2021). A site's number counts its element's sites in the structure's order.", "Spin–orbit coupling is left out, which can move the gradients at and beside Tl. In our tests it moved some heavy elements' by next to nothing, and Bi's in Bi₂Se₃ by over half.", "We haven't compared a gradient at Tl with measurement, so the known error doesn't cover it.", "The remaining notes are on the crystal's structure and ground state.", "Without spin–orbit coupling, a narrow gap in r²SCAN+rVV10 of a compound of Sb, Te, Hg or Tl can be too wide as well as too narrow."], "caution": "Some of these results are doubtful; see the notes after them.", "structure": {"cell": {"a": 7.699, "b": 14.801, "c": 7.094}, "sites": [["K", "4a", 0, 0, 0.25], ["K", "8j", 0.2052, 0.3217, 0], ["Tl", "4b", 0.5, 0, 0.25], ["As", "8j", 0.1998, 0.6027, 0]], "relaxed_in": "r²SCAN+rVV10", "starting_structure": "a calculated one from the Alexandria database"}, "values": {"sites": {"K1": {"Vzz_1e21_V_per_m2": -2.28, "asymmetry": 0.66, "isotope": "39K", "quadrupole_coupling_size_MHz": 3.32, "highest_NQR_line_MHz": 1.78}, "K2": {"Vzz_1e21_V_per_m2": -2.55, "asymmetry": 0.34, "isotope": "39K", "quadrupole_coupling_size_MHz": 3.72, "highest_NQR_line_MHz": 1.9}, "Tl": {"Vzz_1e21_V_per_m2": 1.65, "asymmetry": 0.88}, "As": {"Vzz_1e21_V_per_m2": -21.2, "asymmetry": 0.11, "Vzz_axis": "at 88° to its shortest bond (to Tl)", "isotope": "75As", "quadrupole_coupling_size_MHz": 160, "highest_NQR_line_MHz": 80.0}}}, "ground_state": {"method": "r²SCAN+rVV10", "program": "dft", "energy_above_hull_meV_per_atom": 28, "magnetic_order": "none"}, "notes_on_the_results": {"notes": ["Among the atoms of As, Vzz lies along 2 different directions.", "By Löwdin's projections, As's p orbital along the axis of Vzz holds 1.69 electrons, and the two across it 1.27 each on average. These counts move charge from anions to cations, so they compare only between sites with like neighbours, and to about 0.03 electron. In our tests such counts followed large changes of a gradient, but not always those of about 10%.", "Where the asymmetry is near 1, Vzz's sign and axis say little."]}, "run_times": {"this_property": ["r²SCAN+rVV10 single point with electric field gradients (12 atoms, 96 k-points): 41 s on 4 vCPUs (Intel Xeon).", "r²SCAN+rVV10 single point (12 atoms, 96 k-points): 50 s on 4 vCPUs (Intel Xeon).", "Together these used 6.1 vCPU-minutes."]}}